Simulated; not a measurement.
{"formula": "CuP2", "space_group": "P2_1/c", "property": "surface energy and band edges", "of": {"face": "(1 0 -1)", "termination": "P, with P at 0.68 Å and Cu at 0.96 Å beneath it as cut"}, "method": {"name": "r²SCAN on a slab", "program": "dft"}, "notes": ["The cut breaks 11.1 Cu–P (2.31 to 2.38 Å) and 2.8 P–P (2.20 Å) bonds per nm², besides 2.8 Cu–Cu (2.44 Å) contacts, for the two new faces together.", "The slab is bare and stoichiometric. A learned potential (PET-OMat) chose its cut and starting positions, from which r²SCAN relaxed it, with its middle held."], "caution": "Some of these results are doubtful; see the notes after them.", "values": {"surface_energy_J_per_m2": null, "ionisation_energy_eV": null, "electron_affinity_eV": null}, "structure": {"cell": {"a": 5.769, "b": 4.793, "c": 7.506, "beta": 112.53}, "sites": [["Cu", "4e", 0.1459, 0.0398, 0.42], ["P", "4e", 0.2448, 0.7202, 0.6996], ["P", "4e", 0.4072, 0.1164, 0.0807]], "relaxed_in": "r²SCAN", "starting_structure": "a measured one from the Crystallography Open Database", "slab": {"atoms": 36, "thickness_A": 16.0, "surface_cell": {"a": 4.79, "b": 7.51, "gamma": 90.0}}}, "ground_state": {"method": "r²SCAN", "program": "dft", "energy_above_hull_meV_per_atom": 0, "magnetic_order": "none"}, "notes_on_the_results": {"notes": ["More than 3.5 Å below the face, neighbouring atoms move 0.5 Å against each other as the slab relaxes, so it may no longer be a piece of this crystal. So its figures are unreliable, and none is given as a value.", "The remaining notes are on the crystal's structure and ground state.", "At its size, the gap in r²SCAN is typically 20 to 40% too narrow, by our tests, and can be under half the real one."], "on_the_method": {"known_error": "None applies, since it gives no value."}}, "run_times": {"this_property": ["The learned potential PET-OMat, first guess at the structure, which DFT may not use (12 atoms): 8 s on 4 vCPUs (Intel Xeon).", "The learned potential PET-OMat, screening and relaxations of candidate slabs, 3 runs (at most 128 atoms): from 59 s (1 face) to 5.2 min (12 faces) on 16 vCPUs (AMD EPYC), summing to 7.2 min.", "r²SCAN relaxation in a fixed cell, 9 runs (cell with vacuum): from 13 s (24 atoms, 12 k-points, 5 steps) to 59 s (36 atoms, 40 k-points, 7 steps) on 16 vCPUs, summing to 4.1 min.", "r²SCAN single point, 4 runs: from 11 s (12 atoms, 75 k-points) to 21 s (24 atoms, 15 k-points, cell with vacuum) on 4 vCPUs (AMD EPYC), summing to 65 s.", "r²SCAN single point, 9 runs: from 10 s (36 atoms, 15 k-points, cell with vacuum) to 71 s (36 atoms, 120 k-points, cell with vacuum) on 16 vCPUs (AMD EPYC), summing to 5.1 min.", "r²SCAN single point with band energies (36 atoms, 15 k-points, bands at 22 k-points, cell with vacuum): 35 s on 16 vCPUs (AMD EPYC).", "r²SCAN single point with band energies, 2 runs (12 atoms, bands at 1 k-point): 8 s (50 k-points) and 11 s (80 k-points) on 4 vCPUs (AMD EPYC).", "HSE06 single point with band energies (12 atoms, 80 k-points, bands at 9 k-points): 40 s on 16 vCPUs (AMD EPYC).", "HSE06 single point, 2 runs (24 atoms, cell with vacuum): 2.2 min (6 k-points) and 14 min (20 k-points) on 16 vCPUs (AMD EPYC).", "Together these used 9.2 vCPU-hours.", "These runs were for 4 cuts of its faces together."]}}